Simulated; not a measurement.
{"formula": "Rb4As2S5", "space_group": "Cm", "property": "orbital make-up of the electronic states", "method": {"name": "r²SCAN+rVV10, with Löwdin's projections of the states", "program": "our DFT code", "known_error": "In our tests on 61 crystals, our DFT code and VASP agreed within 0.05 eV on a centre and 1 point on a share nine times in ten, but another choice of orbitals often changes a share by 10 to 60% of itself, and typically moves a centre by 0.1 eV, or by 0.3 for an early metal's d and 0.7 for a metal's p."}, "notes": ["Our DFT code projects the states on free atoms' orbitals, made orthogonal by Löwdin's method, and our own script averages over energy, so counts and shares are approximate.", "A shell's centre is the mean energy of the middle 80% of its filled states, over all its element's atoms, and its marks are the means around their 10% and 90% points. Its count includes its share of the bonds, so a formally empty shell has one too.", "Energies are from the valence-band top, and states are counted down to −17 eV. A shell may have gaps between its marks, so its centre is a mean and needn't be a level. Weight in a distant band can pull a mark far out, and the centre too.", "The shares of the highest filled and the lowest empty state are means over any states that are degenerate with them. Those within 0.3 eV can differ, since a flatter band nearby can outweigh that state.", "The rest of the states lies in shells that aren't named, such as most elements' outer s, or in no orbital, as between the atoms. Most metals' empty p shells aren't projected on, so their neighbours' counts and shares take in part of that weight.", "These states are calculated without spin–orbit coupling, which would split Rb 4p.", "The remaining notes are on the crystal's structure and ground state.", "The gap in r²SCAN+rVV10 is typically 20 to 30% too narrow, by our tests."], "values": {"filled_shells": {"Rb 4p": {"electrons_per_atom": 6.0, "centre_eV": -10.46, "lower_mark_eV": -10.8, "upper_mark_eV": -10.2}, "As 4s": {"electrons_per_atom": 1.7, "centre_eV": -10.43, "lower_mark_eV": -14.4, "upper_mark_eV": -3.2}, "As 4p": {"electrons_per_atom": 2.9, "centre_eV": null, "lower_mark_eV": null, "upper_mark_eV": -1.3}, "S 3p": {"electrons_per_atom": 4.9, "centre_eV": -1.65, "lower_mark_eV": -4.8, "upper_mark_eV": -0.4}}, "shares_within_0.3_eV_of_the_valence_band_top_percent": {"S 3p": 77, "As 4p": 12, "As 4s": 6, "the rest": 4}, "shares_within_0.3_eV_of_the_conduction_band_bottom_percent": {"As 4p": 33, "S 3p": 30, "As 4s": 8, "the rest": 29}, "shares_of_the_highest_filled_state_percent": {"S 3p": 72, "As 4p": 15, "As 4s": 9, "the rest": 4}, "shares_of_the_lowest_empty_state_percent": {"As 4p": 33, "S 3p": 27, "As 4s": 8, "the rest": 32}}, "structure": {"cell": {"a": 10.75, "b": 7.659, "c": 9.071, "beta": 105.29}, "sites": [["Rb", "2a", 0, 0, 0], ["Rb", "2a", 0.1317, 0, 0.5786], ["Rb", "2a", 0.3672, 0, 0.3328], ["Rb", "2a", 0.6913, 0, 0.6218], ["As", "2a", 0.4571, 0, 0.8592], ["As", "2a", 0.7204, 0, 0.2363], ["S", "2a", 0.68, 0, 0.9732], ["S", "4b", 0.1119, 0.2709, 0.2857], ["S", "4b", 0.4373, 0.223, 0.698]], "relaxed_in": "r²SCAN+rVV10", "starting_structure": "a calculated one from the Alexandria database"}, "ground_state": {"method": "r²SCAN+rVV10", "program": "our DFT code", "energy_above_hull_meV_per_atom": 34, "magnetic_order": "none"}, "notes_on_the_results": {"notes": ["Part of As 4p lies far down, among the s bands, which pull its lower mark down to −11.8 eV, and can pull its centre too, which comes out at −4.19 eV, so neither is given as a value.", "The highest energy at which Rb 4p holds most of the states is −10.09 eV, and the next band begins 1.20 eV above that."]}, "run_times": {"this_property": ["Our DFT code, r²SCAN+rVV10 single point with density of states (11 atoms, 48 k-points, 567-point k-mesh for the density of states): 54 s on 16 vCPUs (Intel Xeon)."]}}